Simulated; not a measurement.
{"formula": "GaAl2N3", "space_group": "Cc", "property": "Seebeck coefficient against doping and temperature", "of": {"carriers": "holes"}, "method": {"name": "Boltzmann equation at a constant relaxation time, on HSE06's bands with spin–orbit coupling, as our own script fitted them to its levels and r²SCAN's", "program": "The DFT code and BoltzTraP2 26.3.1", "known_error": "In our only tests with gaps over 1 eV in r²SCAN, on three oxides and TiCoSb, whose gaps reach 2.2 eV, it fell short of all 14 measured coefficients, typically by a third."}, "notes": ["BoltzTraP2 interpolated the bands from 617 k-points that symmetry leaves distinct, and misses further points near the edges by about 1 meV.", "Each mass is that of one parabolic band with as many holes and the same conductivity or Seebeck coefficient.", "The values without an axis are for grains of all orientations side by side. In so low a symmetry the axes are the conductivity's principal ones, which are found anew at each doping and temperature.", "While one sign of carrier conducts, the coefficient depends on how the relaxation time changes with energy, and not on its length. The second set of values has scattering in proportion to the density of states, which in doped crystals missed measurements by more, nearly always falling short, and sometimes had the wrong sign.", "Doping only moves the Fermi level in the static crystal's bands, which is crude at 10²¹ per cm³. Phonon drag and polarons are left out, and whether the crystal can be so doped or so heated isn't calculated.", "The remaining notes are on the crystal's structure and ground state.", "The gap in r²SCAN is typically 20 to 30% too narrow, by our tests."], "caution": "Some of these results are doubtful; see the notes after them.", "structure": {"cell": {"a": 5.403, "b": 9.359, "c": 5.404, "beta": 109.48}, "sites": [["Ga", "4a", 0, 0.0844, 0], ["Al", "4a", 0, 0.2512, 0.4998], ["Al", "4a", 0.4993, 0.0831, 0.4998], ["N", "4a", 0.3692, 0.4123, 0.118], ["N", "4a", 0.3716, 0.245, 0.6281], ["N", "4a", 0.3837, 0.083, 0.1286]], "relaxed_in": "r²SCAN", "starting_structure": "a calculated one from the Alexandria database"}, "values": {"net_doping_per_cm3": [1e+18, 1e+19, 1e+20, 1e+21], "seebeck_coefficient_microvolt_per_K": {"300 K": [698, 500, 304, 127], "600 K": [780, 582, 384, 192], "900 K": [822, 624, 426, 230]}, "seebeck_coefficient_with_scattering_by_density_of_states_microvolt_per_K": {"300 K": [638, 441, 251, 98], "600 K": [739, 541, 344, 161], "900 K": [787, 589, 391, 199]}, "seebeck_coefficient_by_axis_microvolt_per_K": {"best conducting": {"300 K": [687, 489, 294, 121], "600 K": [772, 573, 376, 185], "900 K": [814, 616, 418, 222]}, "second": {"300 K": [701, 502, 306, 128], "600 K": [784, 586, 388, 196], "900 K": [828, 630, 432, 236]}, "third": {"300 K": [713, 514, 317, 133], "600 K": [788, 590, 392, 197], "900 K": [828, 629, 431, 234]}}, "conductivity_over_relaxation_time_1e18_per_ohm_m_s": {"300 K": [0.023, 0.23, 2.3, 22], "600 K": [0.022, 0.22, 2.2, 22], "900 K": [0.021, 0.21, 2.1, 20]}, "conductivity_over_relaxation_time_by_axis_1e18_per_ohm_m_s": {"best conducting": {"300 K": [0.031, 0.31, 3.1, 28], "600 K": [0.027, 0.27, 2.7, 26], "900 K": [0.025, 0.25, 2.5, 24]}, "second": {"300 K": [0.021, 0.21, 2.1, 21], "600 K": [0.021, 0.21, 2.1, 20], "900 K": [0.02, 0.2, 2.0, 20]}, "third": {"300 K": [0.018, 0.18, 1.8, 19], "600 K": [0.018, 0.18, 1.8, 18], "900 K": [0.018, 0.18, 1.8, 17]}}, "fermi_level_below_the_valence_band_top_eV": {"300 K": [-0.14, -0.08, -0.02, 0.07], "600 K": [-0.34, -0.22, -0.1, 0.04], "900 K": [-0.56, -0.38, -0.2, 0.0]}, "conductivity_mass_in_electron_masses": {"300 K": [1.2, 1.2, 1.2, 1.3], "600 K": [1.3, 1.3, 1.3, 1.3], "900 K": [1.4, 1.4, 1.4, 1.4]}, "seebeck_mass_in_electron_masses": {"300 K": [4.9, 4.9, 4.9, 4.8], "600 K": [4.6, 4.6, 4.6, 4.5], "900 K": [4.3, 4.3, 4.3, 4.1]}, "highest_power_factor_over_relaxation_time_1e10_W_per_m_K2_s": {"300 K": 36, "600 K": 79, "900 K": 110}, "doping_at_that_power_factor_per_cm3": {"300 K": 8e+20, "600 K": 1e+21, "900 K": 1e+21}, "seebeck_coefficient_at_that_power_factor_microvolt_per_K": {"300 K": 145, "600 K": 192, "900 K": 230}, "gap_of_these_bands_eV": 4.56}, "ground_state": {"method": "r²SCAN", "program": "dft", "energy_above_hull_meV_per_atom": 18, "magnetic_order": "none"}, "notes_on_the_results": {"notes": ["The bands are r²SCAN's, corrected by a fit to HSE06's own levels at 63 k-points. Near the edges the fit misses a point that is left out of it by about 1 meV, on average.", "The bands have a gap of 4.56 eV, against a gap of 3.85 eV in r²SCAN with spin–orbit coupling.", "Within 0.3 eV of their top, the valence bands have maxima at Γ (one valley, shared by 2 bands) and at Γ (one valley, 0.03 eV lower).", "The highest power factor is sought among the dopings of 10¹⁷ to 10²¹ per cm³ that give the coefficient the carriers' own sign, and leave the Fermi level within 0.5 eV of the gap. At 600 and 900 K it is still rising at one of those limits.", "The remaining notes are on the crystal's structure and ground state.", "Another structure of this formula, one from the Materials Project in space group Cm, lies 12 meV per atom below the crystal."]}, "run_times": {"this_property": ["r²SCAN+SOC single point with band energies, 8 runs (12 atoms, 80 k-points): from 9 s (bands at 15 k-points) to 23 s (bands at 129 k-points) on 16 vCPUs (AMD EPYC), summing to 2.4 min.", "Gaussian-process model of a hybrid's correction to the bands, 3 runs: 5 to 6 s each on 4 vCPUs (AMD EPYC), summing to 17 s.", "HSE06+SOC single point with band energies, 2 runs (12 atoms, 36 k-points, light settings): 69 s (bands at 28 k-points) and 80 s (bands at 20 k-points) on 16 vCPUs (AMD EPYC).", "BoltzTraP2, band interpolation and Boltzmann transport (12 atoms, 16 bands, 617 irreducible k-points): 10 s on 4 vCPUs (AMD EPYC).", "BoltzTraP2, band interpolation and search for valleys (12 atoms, 16 bands, 617 irreducible k-points): 6 s on 4 vCPUs (AMD EPYC).", "Together these used 80 vCPU-minutes."]}}